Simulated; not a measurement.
{"formula": "Ca7MnN6", "space_group": "Pbcn", "property": "electric field gradients and quadrupole couplings", "method": {"name": "r²SCAN", "program": "dft", "known_error": "In our tests on 74 crystals, none a known magnet or with a U, 83 quadrupole couplings lay typically 10% from the measured ones, but small ones can be far off, and in four salts with nearly degenerate d orbitals Fe's Mössbauer splittings were mostly 1.6 to 3 times too large."}, "notes": ["The gradients are for atoms at rest. Vzz is the tensor's principal value of largest size. A coupling is the size of eQVzz/h, for the isotope's tabulated quadrupole moment Q (Stone, IAEA, INDC(NDS)-0833, 2021). A site's number counts its element's sites in the structure's order.", "The remaining notes are on the crystal's structure and ground state.", "r²SCAN can choose the wrong magnetic order, or give one to a crystal that really has none."], "caution": "Some of these results are doubtful; see the notes after them.", "values": {"sites": {"Ca1": {"Vzz_1e21_V_per_m2": -7.31, "asymmetry": 0.07, "isotope": "43Ca", "quadrupole_coupling_size_MHz": 7.22, "highest_NQR_line_MHz": 1.55}, "Ca2": {"Vzz_1e21_V_per_m2": -3.34, "asymmetry": 0.91, "isotope": "43Ca", "quadrupole_coupling_size_MHz": 3.29, "highest_NQR_line_MHz": 0.643}, "Ca3": {"Vzz_1e21_V_per_m2": 2.6, "asymmetry": 0.65, "isotope": "43Ca", "quadrupole_coupling_size_MHz": 2.57, "highest_NQR_line_MHz": 0.526}, "Ca4": {"Vzz_1e21_V_per_m2": -3.99, "asymmetry": 0.65, "isotope": "43Ca", "quadrupole_coupling_size_MHz": 3.93, "highest_NQR_line_MHz": 0.805}, "Mn": {"Vzz_1e21_V_per_m2": -2.04, "asymmetry": 0.13, "isotope": "55Mn", "quadrupole_coupling_size_MHz": 16.3, "highest_NQR_line_MHz": 4.87}, "N1": {"Vzz_1e21_V_per_m2": -1.93, "asymmetry": 0.56, "isotope": "14N", "quadrupole_coupling_size_MHz": 0.955, "highest_NQR_line_MHz": 0.849}, "N2": {"Vzz_1e21_V_per_m2": 1.52, "asymmetry": 0.48, "isotope": "14N", "quadrupole_coupling_size_MHz": 0.753, "highest_NQR_line_MHz": 0.656}, "N3": {"Vzz_1e21_V_per_m2": -1.64, "asymmetry": 0.75, "isotope": "14N", "quadrupole_coupling_size_MHz": 0.81, "highest_NQR_line_MHz": 0.76}}}, "structure": {"cell": {"a": 10.754, "b": 6.229, "c": 12.915}, "sites": [["Ca", "4c", 0, 0.0548, 0.25], ["Ca", "8d", 0.0391, 0.2285, 0.522], ["Ca", "8d", 0.204, 0.389, 0.1213], ["Ca", "8d", 0.2312, 0.3527, 0.8735], ["Mn", "4c", 0, 0.5611, 0.25], ["N", "8d", 0.0548, 0.3774, 0.3522], ["N", "8d", 0.1264, 0.2566, 0.7078], ["N", "8d", 0.1675, 0.0946, 0.9972]], "relaxed_in": "r²SCAN", "starting_structure": "a calculated one from the Materials Project"}, "ground_state": {"method": "r²SCAN", "program": "dft", "energy_above_hull_meV_per_atom": 48, "magnetic_order": "antiferromagnetic"}, "notes_on_the_results": {"notes": ["Among the atoms of Mn, Vzz lies along 4 different directions.", "By Löwdin's projections, Mn's d orbitals hold 5.38 electrons, and dxy + dx²−y² − (dxz + dyz)/2 − dz² is −0.15, with z along the axis of Vzz. These counts move charge from anions to cations, so they compare only between sites with like neighbours, and to about 0.03 electron. A positive imbalance makes Vzz more positive, but uneven p orbitals, which aren't counted, often outweigh it.", "The gradients are those of the magnetic state, whose order, uneven filling of the orbitals or slight distortion can give a site a gradient or an asymmetry that the structure's symmetry forbids. Where it makes a site's atoms differ, the largest is given. Vzz runs from −1.93 to −1.83 at N1. An NQR line leaves out the hyperfine field of that order, which would split it.", "Where the asymmetry is near 1, Vzz's sign and axis say little.", "The remaining notes are on the crystal's structure and ground state.", "Without a U, the gap in r²SCAN of a compound with moments on an open d shell can be several times too narrow."]}, "run_times": {"this_property": ["r²SCAN single point with electric field gradients (112 atoms, 48 k-points, spin-polarised): 63 min on 16 vCPUs (AMD EPYC).", "r²SCAN single point (112 atoms, 48 k-points, spin-polarised): 69 min on 16 vCPUs (AMD EPYC).", "Together these used 35 vCPU-hours."]}}